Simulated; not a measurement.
{"formula": "Ba2CoRhGa6", "space_group": "R-3m", "property": "orbital make-up of the electronic states", "method": {"name": "r²SCAN, with Löwdin's projections of the states", "program": "our DFT code", "known_error": "In our tests on 61 crystals, our DFT code and VASP agreed within 0.05 eV on a centre and 1 point on a share nine times in ten, but another choice of orbitals often changes a share by 10 to 60% of itself, and typically moves a centre by 0.1 eV, or by 0.3 for an early metal's d and 0.7 for a metal's p."}, "notes": ["Our DFT code projects the states on free atoms' orbitals, made orthogonal by Löwdin's method, and our own script averages over energy, so counts and shares are approximate.", "A shell's centre is the mean energy of the middle 80% of its filled states, over all its element's atoms, and its marks are the means around their 10% and 90% points. Its count includes its share of the bonds, so a formally empty shell has one too.", "Energies are from the Fermi level, and states are counted down to −12 eV, or −17 for Ba 5p, Ga 4s and Ga 4p. A shell may have gaps between its marks, so its centre is a mean and needn't be a level. Weight in a distant band can pull a mark far out, and the centre too.", "Densities of states are of both spins, and are converged to about 5%, except beside narrow peaks and in dips. Those at the Fermi level are averaged over about 0.1 eV, so beside a steep edge they take in its tail.", "The rest of the states lies in shells that aren't named, such as most elements' outer s, or in no orbital, as between the atoms. Most metals' empty p shells aren't projected on, so their neighbours' counts and shares take in part of that weight.", "The empty d shell of Ba is projected on for the shares, and not for the counts.", "The d shell of Ba is wide enough to take in part of the neighbours' states, so its weight at the Fermi level can be too high.", "These states are calculated without spin–orbit coupling, which would split Ba 5p.", "The remaining notes are on the crystal's structure and ground state.", "r²SCAN puts the magnetic metals Cr, Fe and Co too low in energy beside many of their compounds, so one that has been made can seem unstable, most of all where that element is among its competing phases.", "r²SCAN can give a metal moments that are too large, or that the real one lacks, and can choose the wrong order."], "values": {"filled_shells": {"Ba 5p": {"electrons_per_atom": 5.9, "centre_eV": -13.66, "lower_mark_eV": -13.9, "upper_mark_eV": -12.6}, "Co 3d": {"electrons_per_atom": 8.0, "centre_eV": -2.02, "lower_mark_eV": -3.4, "upper_mark_eV": -0.6}, "Rh 4d": {"electrons_per_atom": 8.4, "centre_eV": -2.58, "lower_mark_eV": -4.4, "upper_mark_eV": -1.1}, "Ga 4s": {"electrons_per_atom": 1.2, "centre_eV": -6.29, "lower_mark_eV": -9.0, "upper_mark_eV": -3.0}, "Ga 4p": {"electrons_per_atom": 2.3, "centre_eV": -2.99, "lower_mark_eV": -8.4, "upper_mark_eV": -0.4}}, "states_at_the_fermi_level_per_eV_per_atom": 0.46, "mean_states_per_eV_per_atom_in_ranges_from_the_fermi_level": {"−1.5 to 0 eV": 0.57, "−0.3 to 0 eV": 0.54, "0 to 0.3 eV": 0.35, "0 to 1.5 eV": 0.39}, "shares_at_the_fermi_level_percent": {"Ga 4p": 42, "Co 3d": 23, "Ba 5d": 15, "Rh 4d": 11, "Ga 4s": 4, "the rest": 5}, "states_at_the_fermi_level_per_eV_per_atom_of_its_element": {"Ba 5d": 0.34, "Co 3d": 1.06, "Rh 4d": 0.49, "Ga 4s": 0.032, "Ga 4p": 0.33}}, "structure": {"cell": {"a": 6.459, "c": 17.547}, "sites": [["Ba", "6c", 0, 0, 0.2108], ["Co", "3a", 0, 0, 0], ["Rh", "3b", 0, 0, 0.5], ["Ga", "18h", 0.1429, 0.8571, 0.6107]], "relaxed_in": "r²SCAN", "starting_structure": "a calculated one from the Alexandria database"}, "ground_state": {"method": "r²SCAN", "program": "our DFT code", "energy_above_hull_meV_per_atom": 33, "magnetic_order": "antiferromagnetic"}, "notes_on_the_results": {"notes": ["Within 1.5 eV of the Fermi level the density of states, per eV and atom and averaged over about 0.1 eV, is highest (0.82) at the lower end of that range. Within 1.5 eV of the Fermi level it is lowest (0.11) at +0.60 eV."]}, "run_times": {"this_property": ["Our DFT code, r²SCAN single point with density of states, 4 runs (20 atoms, 120 k-points, 700-point k-mesh for the density of states, spin-polarised): 2.0 to 3.0 min each on 16 vCPUs (AMD EPYC), summing to 10 min.", "Of these, the runs added for the analysis of the shells (methods run: r²SCAN) used 72 vCPU-minutes.", "Of these, the runs added for the analysis of the Fermi level (methods run: r²SCAN) used 95 vCPU-minutes.", "A calculation may also rest on runs that weren't added for it."]}}